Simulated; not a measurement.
{"formula": "Li2SnF6", "space_group": "P4_2/mnm", "property": "dielectric response", "method": {"name": "r²SCAN perturbation theory, at 0 K", "program": "dft", "known_error": "In our tests against measurements, in r²SCAN, electronic permittivities of main-group and closed-shell compounds were typically 4% too high (65 crystals), and static ones under 20 were 4% off (85, mostly measured at room temperature)."}, "notes": ["The indices and the reflectance, at normal incidence, hold well below the gap and above the vibrations, and the polarisability is by Clausius and Mossotti's relation. A single permittivity is a mean over directions, and the single index and the reflectance follow from the mean electronic permittivity. The principal indices are listed lowest first, and the birefringence is their spread.", "Tensors have x along a and y in the plane of a and b, and a Born tensor is that of the atom at its site's listed position, with a row for each direction of the field. An element's sites are numbered in the structure's order.", "The listed frequencies are harmonic, at Γ and transverse, with each degenerate set given once. Stability away from Γ wasn't calculated.", "The values leave out spin–orbit coupling.", "The remaining notes are on the crystal's structure and ground state.", "The gap of a halide in r²SCAN is typically 25 to 35% too narrow, by our tests."], "structure": {"cell": {"a": 4.695, "c": 9.132}, "sites": [["Li", "4e", 0, 0, 0.3387], ["Sn", "2a", 0, 0, 0], ["F", "4f", 0.2982, 0.2982, 0], ["F", "8j", 0.3021, 0.3021, 0.3387]], "relaxed_in": "r²SCAN", "starting_structure": "a calculated one from the Materials Cloud three-dimensional crystals database, as copied in the data set Massive Atomic Diversity"}, "values": {"static_permittivity": 6.34, "electronic_permittivity": 2.11, "ionic_permittivity": 4.23, "refractive_index": 1.45, "principal_refractive_indices": [1.447, 1.447, 1.466], "birefringence": 0.019, "reflectance_below_the_gap": 0.034, "electronic_polarisability_Å3_per_formula_unit": 6.5, "static_permittivity_tensor": [[6.68, 0, 0], [0, 6.68, 0], [0, 0, 5.66]], "electronic_permittivity_tensor": [[2.09, 0, 0], [0, 2.09, 0], [0, 0, 2.15]], "born_charges_e": [{"site": "Li", "mean": 1.13, "tensor": [[1.11, 0.05, 0], [0.05, 1.11, 0], [0, 0, 1.16]]}, {"site": "Sn", "mean": 3.66, "tensor": [[3.63, 0.1, 0], [0.1, 3.63, 0], [0, 0, 3.71]]}, {"site": "F1", "mean": -1.0, "tensor": [[-1.1, -0.36, 0], [-0.36, -1.1, 0], [0, 0, -0.8]]}, {"site": "F2", "mean": -0.98, "tensor": [[-0.91, -0.21, -0.17], [-0.21, -0.91, -0.17], [-0.15, -0.15, -1.11]]}], "infrared_active_frequencies_cm-1": [73, 183, 214, 239, 267, 286, 301, 353, 362, 530, 544, 556], "permittivity_that_each_adds": [0.06, 0.42, 1.12, 0.02, 0.12, 0.57, 1.06, 0.08, 0.37, 0.22, 0.09, 0.1], "other_optical_frequencies_cm-1": [58, 110, 114, 150, 164, 186, 212, 223, 236, 260, 274, 274, 277, 284, 298, 318, 400, 408, 444, 478, 497, 526, 577, 592, 616], "highest_polar_longitudinal_frequency_cm-1": 632}, "ground_state": {"method": "r²SCAN", "program": "dft", "energy_above_hull_meV_per_atom": 10, "magnetic_order": "none"}, "notes_on_the_results": {"notes": ["Of the 4.23 that the ions add to the mean permittivity, 1.12 comes from the vibration at 214 cm⁻¹ (kinetic energy 74% F and 19% Sn), 1.06 from that at 301 cm⁻¹ (90% Li) and 0.57 from that at 286 cm⁻¹ (79% F, 11% Li and 10% Sn). The lowest vibration that adds 0.1 or more is at 183 cm⁻¹ (78% F and 20% Sn), and adds 0.42. The polar vibrations' mean frequency, weighted by what each adds and taken over inverse squares, is 258 cm⁻¹. That leaves out those under 183 cm⁻¹, which together add only 0.06.", "The lowest optical vibration's kinetic energy is 100% F, and the highest one's 70% F and 25% Sn.", "The structure's symmetry forbids piezoelectricity.", "The remaining notes are on the crystal's structure and ground state.", "The crystal lies 10 meV per atom above another structure of this formula, one from the Materials Project in space group P-31m."]}, "run_times": {"this_property": ["r²SCAN DFPT Γ-point phonons, permittivity and Born charges with their ground state (18 atoms, 75 k-points, further k-points of its own for the field's response): 28 s on 16 vCPUs (AMD EPYC)."]}}